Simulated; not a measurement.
{"formula": "MgCdS2", "space_group": "P-4m2", "property": "lattice thermal conductivity", "of": {"temperature_K": 600}, "method": {"name": "the phonons' Boltzmann equation with three-phonon, four-phonon and isotope scattering, and wave-like tunnelling between branches, on forces from r²SCAN", "program": "The DFT code, phono3py 4.13 and FourPhonon 1.3, with our own scripts for the force constants", "known_error": "In our tests near 300 K, some in PBEsol, crystals that were too anharmonic for this method or had imaginary modes came out at 0.3 to 4 times the measured value."}, "notes": ["Mg and Cd are ordered here on sites with like surroundings, over which a real sample may mix them at random. The conductivity is the ordered model's. Scattering by disorder is left out, so the disordered alloy's may be several times lower, above all where it mixes unlike masses.", "Wavevectors q are in the reciprocal axes of the conventional cell.", "The remaining notes are on the crystal's structure and ground state.", "The gap in r²SCAN is typically 20 to 30% too narrow, by our tests."], "caution": "Some of these results are doubtful; see the notes after them.", "values": {"conductivity_W_per_m_K": null}, "structure": {"cell": {"a": 4.087, "c": 5.743}, "sites": [["Mg", "1a", 0, 0, 0], ["Cd", "1c", 0.5, 0.5, 0.5], ["S", "2g", 0, 0.5, 0.2367]], "relaxed_in": "r²SCAN", "starting_structure": "a calculated one from the Alexandria database"}, "ground_state": {"method": "r²SCAN", "program": "dft", "energy_above_hull_meV_per_atom": 17, "magnetic_order": "none"}, "notes_on_the_results": {"notes": ["The conductivity isn't settled, since in displacements as large as thermal motion's at 600 K the cubic forces are 30.3% of the harmonic ones, and we trust force constants of the lattice at rest only up to 30%. Its phonons' widths are on average 3.3% of their frequencies. The fitted force constants give no imaginary phonon.", "The solution itself came to 5.13 W/(m K), as a mean over directions. That and the figures below may be far off, and count as no values. In our tests, crystals that were too anharmonic mostly came out at 0.4 to 0.9 times their measured conductivities, but CuI at 4 times. The force constants were fitted to the forces in 128 randomly displaced supercells, with Born charges found by perturbation theory with r²SCAN.", "By direction, the solution came to 5.63 W/(m K) in the plane of a and b, and 4.11 along c.", "The heat capacity is 1.68 MJ/(m³ K). In displacements as large as classical thermal motion's, the cubic forces are 30% of the harmonic ones. The strongest bonds set that figure, which says little of a loosely held atom. Over all the modes, most of which carry little heat, the phonons' widths are on average 3.3% of their frequencies. Four-phonon collisions make 25% of the scattering of those that carry the heat.", "Half of the heat is carried by phonons below 43 cm⁻¹, and nine tenths below 129, in a spectrum that reaches 389. Half is carried by free paths of over 37 nm, in modes that hold 1.3% of the heat capacity. Half is carried by phonons that are faster than 2.6 km/s, and half by those that live longer than 15 ps. These medians follow whichever modes still carry the heat, so more scattering can raise them.", "By frequency, in steps of 20 cm⁻¹ from zero, the shares of the heat are 14, 33, 19, 8, 5, 6, 7 and 3%, with 5% above 160. By branch, counted from the lowest at each wavevector, the first 6 carry 24, 30, 22, 12, 10 and 1%, and the other 6 together 2%.", "These are the 8 modes with the largest shares of the heat on this mesh of 3,757 wavevectors, each with its number of equivalent wavevectors, its frequency, speed and lifetime, and their joint share: branch 3 at q = (1/17, 0, 0), ×4, 24 cm⁻¹, 4.8 km/s, 110 ps, 4.6%; branch 3 at q = (1/17, 0, 1/13), ×8, 35 cm⁻¹, 5.0 km/s, 39 ps, 3.0%; branch 2 at q = (1/17, 0, 1/13), ×8, 15 cm⁻¹, 2.3 km/s, 130 ps, 2.2%; branch 1 at q = (0, 0, 1/13), ×2, 12 cm⁻¹, 2.7 km/s, 350 ps, 2.1%; branch 2 at q = (0, 0, 1/13), ×2, 12 cm⁻¹, 2.7 km/s, 350 ps, 2.1%; branch 3 at q = (0, 0, 1/13), ×2, 21 cm⁻¹, 4.5 km/s, 110 ps, 1.8%; branch 2 at q = (1/17, 0, 0), ×4, 15 cm⁻¹, 3.0 km/s, 100 ps, 1.8%; branch 2 at q = (2/17, 1/17, 1/13), ×16, 29 cm⁻¹, 2.9 km/s, 40 ps, 1.5%. The modes nearest Γ also stand for the longer waves that the mesh misses, so their shares, and those of the lowest frequencies, depend on the mesh. The four-phonon rates are sampled at random, so the lifetime and share of a mode that is scattered mostly that way can be far off.", "It would be 36% higher without four-phonon scattering, 1% higher with one isotope of each element, and 3% lower by relaxation times, which treat every collision as resisting the flow. Tunnelling between modes gives 3% of it, or 0.14 W/(m K), which is left out of the shares of the heat above. Our own correction for the longest sound waves, which phono3py's mesh samples poorly, gives 10% of the conductivity. In grains of 100 nm, whose walls scatter every phonon, it is 3.29 W/(m K), or 64% as much. Of the heat in those grains, tunnelling aside, half is carried below 60 cm⁻¹ and nine tenths below 148, and the lowest three branches carry 64%. With the bulk crystal's tunnelling, the conductivity within such a grain is 3.89 W/(m K) along a, 3.89 along b and 2.09 along c. Tunnelling isn't calculated again for the mean values without four-phonon scattering, with one isotope of each element and in grains, but is held at 0.14 W/(m K).", "By the fitted force constants, the lowest optical mode at Γ is 87 cm⁻¹, moving the atoms mostly perpendicular to c, with 38% of its kinetic energy on S, 32% on Mg and 30% on Cd; and the lowest mode of the waves that double the cell, at R, is 43 cm⁻¹, moving the atoms mostly perpendicular to c, with 84% of its kinetic energy on Cd and 16% on S.", "A separate calculation of its harmonic spectrum, by frozen waves, found no imaginary mode at its own wavevectors.", "The remaining notes are on the crystal's structure and ground state.", "Learned potentials relaxed some other structures of this formula and put them higher, and DFT didn't calculate them, so one may still be lower."]}, "run_times": {"this_property": ["Drawing of randomly displaced supercells: 1 s on 4 vCPUs (AMD EPYC).", "r²SCAN single point, 116 runs: from 8 s (16 atoms, 2×2×2 k-mesh) to 26 s (28 atoms, 12 k-points) on 4 vCPUs (AMD EPYC), summing to 33 min.", "r²SCAN single point, 16 runs: from 9 s (28 atoms, 16 k-points) to 18 s (32 atoms, 3×3×3 k-mesh) on 16 vCPUs (AMD EPYC), summing to 3.3 min.", "r²SCAN DFPT permittivity and Born charges with their ground state (4 atoms, 150 k-points, further k-points of its own for the field's response): 27 s on 4 vCPUs (AMD EPYC).", "phono3py and FourPhonon, phonon Boltzmann transport with three-phonon scattering and randomly sampled four-phonon processes, after a fit of force constants to given forces (4 atoms, 3,757 three-phonon q-points): 2.0 min on 16 vCPUs (AMD EPYC).", "Together these used 3.6 vCPU-hours."]}}